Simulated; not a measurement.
{"formula": "SrHfS3", "space_group": "Pnma", "property": "orbital make-up of the electronic states", "method": {"name": "r²SCAN, with Löwdin's projections of the states", "program": "our DFT code", "known_error": "In our tests on 61 crystals, our DFT code and VASP agreed within 0.05 eV on a centre and 1 point on a share nine times in ten, but another choice of orbitals often changes a share by 10 to 60% of itself, and typically moves a centre by 0.1 eV, or by 0.3 for an early metal's d and 0.7 for a metal's p."}, "notes": ["Our DFT code projects the states on free atoms' orbitals, made orthogonal by Löwdin's method, and our own script averages over energy, so counts and shares are approximate.", "A shell's centre is the mean energy of the middle 80% of its filled states, over all its element's atoms, and its marks are the means around their 10% and 90% points. Its count includes its share of the bonds, so a formally empty shell has one too.", "Energies are from the valence-band top, and states are counted down to −17 eV. A shell may have gaps between its marks, so its centre is a mean and needn't be a level. Weight in a distant band can pull a mark far out, and the centre too.", "The shares of the highest filled and the lowest empty state are means over any states that are degenerate with them. Those within 0.3 eV can differ, since a flatter band nearby can outweigh that state.", "The rest of the states lies in shells that aren't named, such as most elements' outer s, or in no orbital, as between the atoms. Most metals' empty p shells aren't projected on, so their neighbours' counts and shares take in part of that weight.", "The empty d shell of Sr is projected on for the shares, and not for the counts.", "The d shell of Sr is wide enough to take in part of the neighbours' states, so its weight in the filled states can be too high.", "These states are calculated without spin–orbit coupling, which would split Hf 5d.", "The remaining notes are on the crystal's structure and ground state.", "The gap in r²SCAN is typically 20 to 30% too narrow, by our tests.", "With spin–orbit coupling a gap in r²SCAN is usually too narrow, so it needn't be nearer the real one than the gap without."], "caution": "The crystal's structure or ground state is in some doubt; see the notes after the results.", "structure": {"cell": {"a": 7.088, "b": 9.746, "c": 6.741}, "sites": [["Sr", "4c", 0.0768, 0.25, 0.4768], ["Hf", "4a", 0, 0, 0], ["S", "4c", 0.4823, 0.25, 0.5941], ["S", "8d", 0.1981, 0.548, 0.694]], "relaxed_in": "r²SCAN", "starting_structure": "a calculated one from the Materials Project"}, "values": {"filled_shells": {"Hf 5d": {"electrons_per_atom": 2.6, "centre_eV": null, "lower_mark_eV": null, "upper_mark_eV": -1.2}, "S 3p": {"electrons_per_atom": 4.9, "centre_eV": -1.95, "lower_mark_eV": -3.7, "upper_mark_eV": -0.5}}, "shares_within_0.3_eV_of_the_valence_band_top_percent": {"S 3p": 93, "Sr 4d": 2, "Hf 5d": 2, "the rest": 2}, "shares_within_0.3_eV_of_the_conduction_band_bottom_percent": {"Hf 5d": 86, "S 3p": 6, "Sr 4d": 4, "the rest": 4}, "shares_of_the_highest_filled_state_percent": {"S 3p": 98, "Sr 4d": 1, "the rest": 2}, "shares_of_the_lowest_empty_state_percent": {"Hf 5d": 91, "Sr 4d": 6, "the rest": 3}}, "ground_state": {"method": "r²SCAN", "program": "our DFT code", "energy_above_hull_meV_per_atom": 7, "magnetic_order": "none"}, "notes_on_the_results": {"notes": ["Part of Hf 5d lies far down, among the s bands, which pull its lower mark down to −11.3 eV, and can pull its centre too, which comes out at −3.60 eV, so neither is given as a value.", "The remaining notes are on the crystal's structure and ground state.", "The crystal lies 7 meV per atom above another structure of this formula, one from OQMD in space group Pnma too but with its atoms arranged differently."]}, "run_times": {"this_property": ["Our DFT code, r²SCAN single point with density of states, 2 runs (20 atoms, 48 k-points, 432-point k-mesh for the density of states): 41 to 55 s each on 16 vCPUs (AMD EPYC).", "Of these, the runs added for the analysis of the shells (methods run: r²SCAN) used 11 vCPU-minutes.", "Of these, the runs added for the analysis of the band edges (methods run: r²SCAN) used 15 vCPU-minutes.", "A calculation may also rest on runs that weren't added for it."]}}